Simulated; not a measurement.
{"formula": "SrCaHf2O6", "space_group": "Imm2", "property": "elastic stiffness", "method": {"name": "r²SCAN, from the stresses under strains of about 1% with the atoms relaxed, at 0 K", "program": "dft", "known_error": "In our tests of r²SCAN on semiconductors and insulators without moments, the bulk modulus was typically 6% from the measured one (167 crystals), and the shear modulus 4%, mostly too high (57)."}, "notes": ["The constants are the independent ones, in Voigt's notation, with x along a and y in the plane of a and b.", "The first three moduli are a polycrystal's, as Hill's means of Reuss's and Voigt's bounds, and they give the sound speeds and the Debye temperature. The hydrostatic bulk modulus is a single crystal's, in the limit of zero pressure. The minimum conductivity is Cahill's estimate of what vibrations alone would carry in the same solid fully disordered, at high temperature, and isn't the crystal's.", "An elastically stable crystal can still have unstable vibrations.", "The values leave out spin–orbit coupling.", "The remaining notes are on the crystal's structure and ground state.", "The gap in r²SCAN is typically 20 to 30% too narrow, by our tests."], "values": {"bulk_modulus_GPa": 169, "shear_modulus_GPa": 92.0, "young_modulus_GPa": 234, "poisson_ratio": 0.27, "elastically_stable": true, "elastic_constants_GPa": {"C11": 300, "C12": 74.3, "C13": 124, "C22": 307, "C23": 96.6, "C33": 336, "C44": 86.8, "C55": 75.5, "C66": 87.3}, "density_g_per_cm3": 7.27, "hydrostatic_bulk_modulus_GPa": 169, "bulk_modulus_bounds_GPa": [169, 170], "shear_modulus_bounds_GPa": [90.8, 93.1], "universal_anisotropy_index": 0.14, "bulk_over_shear_modulus": 1.84, "young_moduli_along_x_y_z_GPa": [249, 274, 269], "linear_compressibilities_along_x_y_z_per_TPa": [2.14, 2.25, 1.54], "longitudinal_sound_speed_km_per_s": 6.34, "transverse_sound_speed_km_per_s": 3.56, "mean_sound_speed_km_per_s": 3.96, "debye_temperature_K": 498, "minimum_lattice_thermal_conductivity_W_per_m_K": 1.3}, "structure": {"cell": {"a": 5.761, "b": 8.043, "c": 5.729}, "sites": [["Sr", "2a", 0, 0, 0], ["Ca", "2b", 0, 0.5, 0.0335], ["Hf", "4d", 0, 0.2501, 0.5109], ["O", "2a", 0, 0, 0.4262], ["O", "2b", 0, 0.5, 0.618], ["O", "8e", 0.2414, 0.303, 0.2502]], "relaxed_in": "r²SCAN", "starting_structure": "a calculated one, made by putting other elements into a structure from the Materials Project or the Crystallography Open Database and relaxing it with the learned potential PET-OMat"}, "ground_state": {"method": "r²SCAN", "program": "dft", "energy_above_hull_meV_per_atom": 20, "magnetic_order": "none"}, "run_times": {"this_property": ["r²SCAN relaxation in a fixed cell for the elastic constants, 6 runs (10 atoms, 5×5×5 k-mesh): from 12 s (4 steps) to 21 s (6 steps) on 16 vCPUs (AMD EPYC), summing to 96 s.", "r²SCAN relaxation in a fixed cell for the elastic constants (10 atoms, 5×5×5 k-mesh, 2 steps): 15 s on 4 vCPUs (AMD EPYC).", "Together these used 27 vCPU-minutes."]}}